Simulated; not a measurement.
{"formula": "VHTeSe", "space_group": "R3m", "property": "refractive index and optical absorption", "method": {"name": "r²SCAN+rVV10 by independent particles, moved to HSE06's gap, without excitons, local fields, phonons or spin–orbit coupling", "program": "dft", "known_error": "In our tests on 54 crystals with direct gaps over 1.2 eV, it missed the refractive index measured below the gap by 3% on average, while Abbe numbers were about a quarter too high, and absorption near the edge was often only half the measured."}, "notes": ["Local fields would lower the index and the absorption most for light polarised perpendicular to its layers. In our tests on four layered semiconductors, that index less the one within the layers was 0.2 to 0.6 too high, so a large birefringence may be half the real one, and a small one many times too small or of the wrong sign. If p, d or f levels of Te form a band edge, spin–orbit coupling mixes them, which can brighten a weak or forbidden transition, though not one that parity forbids.", "The onsets share the error of HSE06's gap. We have no test on such crystals, and in our tests on other compounds of early transition metals HSE06 was usually wider than the measured gap, mostly an edge of absorption, by 0.4 to 1.0 eV.", "Coordinates of k are in the reciprocal axes of the conventional cell.", "The remaining notes are on the crystal's structure and ground state.", "Without spin–orbit coupling, a narrow gap in r²SCAN+rVV10 of a compound of Sb, Te, Hg or Tl can be too wide as well as too narrow."], "caution": "Some of these results are doubtful; see the notes after them.", "values": {"refractive_index_at_long_wavelengths": 3.87, "electronic_permittivity": 15.0, "refractive_index_at_589_nm": 5.18, "refractive_index_at_589_nm_by_polarisation": {"across c": 5.72, "along c": 3.91}, "birefringence_at_long_wavelengths": 0.701, "birefringence_at_589_nm": 1.806, "abbe_number": null, "onset_of_direct_absorption_at_1_per_μm_eV": 1.79, "onset_above_band_gap_eV": 0.61, "onset_of_direct_absorption_at_10_per_μm_eV": 1.95, "direct_absorption_at_589_nm_per_μm": 24, "efficiency_of_an_ideal_solar_cell_0.5_μm_thick_by_direct_absorption_percent": 15.8}, "structure": {"cell": {"a": 3.349, "c": 20.853}, "sites": [["V", "3a", 0, 0, 0], ["H", "3a", 0, 0, 0.3373], ["Te", "3a", 0, 0, 0.7584], ["Se", "3a", 0, 0, 0.589]], "relaxed_in": "r²SCAN+rVV10", "starting_structure": "a calculated one from the Alexandria database"}, "ground_state": {"method": "r²SCAN+rVV10", "program": "dft", "energy_above_hull_meV_per_atom": 113, "magnetic_order": "none"}, "notes_on_the_results": {"notes": ["Every transition is moved up by 0.48 eV, which makes the least direct gap 1.79 eV, as in HSE06. The band gap in HSE06 is 1.18 eV, and without phonons nothing is absorbed between the two.", "The transition across r²SCAN+rVV10's least direct gap, at a point near k = (0.18, 0.18, 0), is weak: its Kane energy 2|p|²/m is 0.76 eV, as a mean over polarisations (0.93 across c and 0.43 along c). The first transition at that point whose mean Kane energy is 1 eV or more lies 0.71 eV higher.", "Up to 9 eV, the mean ε₂, smoothed by 0.1 eV, has peaks of 24 at 3.6 eV and 4.9 at 6.7 eV.", "Light of 589 nm lies above the direct gap, so the index there is the real part of a complex one, which we haven't tested and which can change fast with the wavelength. The mean index doesn't rise from 656 nm to 486, where it is 5.14 and 4.84, so it has no Abbe number.", "Sunlight (AM1.5G) offers 41.1 mA/cm² above the band gap of 1.18 eV, of which a film 500 nm thick on a mirror, with no reflection at its front, absorbs 19.9 by direct transitions. With only the radiative loss of a perfect absorber with that gap, a film's efficiency would be 15.8%. With so indirect a gap a real film also absorbs with a phonon's help, as silicon does, and could be far more efficient.", "Spin–orbit coupling, which is left out, narrows the least direct gap by 0.12 eV, and may move the onsets by as much."]}, "run_times": {"this_property": ["HSE06 single point with band energies (4 atoms, 256 k-points, bands at 4 k-points): 14 s on 16 vCPUs (Intel Xeon).", "HSE06 single point (4 atoms, 256 k-points): 12 s on 16 vCPUs (Intel Xeon).", "r²SCAN+rVV10 single point with independent-particle optics (4 atoms, 578 k-points, 289-point k-mesh for the optics, 43 bands, k·p interpolation between the k-points): 32 s on 4 vCPUs (Intel Xeon).", "r²SCAN+rVV10 single point with independent-particle optics (4 atoms, 578 k-points, 1 k-point for the optics, 12 empty bands): 25 s on 4 vCPUs (Intel Xeon).", "Together these used 11 vCPU-minutes."]}}